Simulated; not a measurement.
{"formula": "Ba4Bi2P", "space_group": "C2/m", "property": "Bader charges", "method": {"name": "r²SCAN+rVV10, with Bader's analysis of the density", "program": "our DFT code", "known_error": "In our tests on over 100 crystals, our DFT code's and VASP's mean charges of an element differed by 0.01 e in the median, and by about 0.3 e at most, in perchlorates, where our DFT code's match a calculation with all the electrons."}, "notes": ["A Bader charge is not an oxidation state: in a salt it's usually smaller, and in an alloy it also counts how the atoms share the space.", "Our own script averages the atoms' charges, and gives any maximum of the density on a bond between two like atoms of a non-metal or metalloid to those atoms.", "The values leave out spin–orbit coupling.", "The remaining notes are on the crystal's structure and ground state.", "The ground state leaves out spin–orbit coupling, which may narrow or close its gap.", "Without spin–orbit coupling, the gap in r²SCAN+rVV10 of a compound of Pb, Bi or Po can be far wider than the real one, as it is in PbTe and Bi₂Te₃.", "r²SCAN+rVV10 can choose the wrong magnetic order, or give one to a crystal that really has none."], "structure": {"cell": {"a": 12.986, "b": 5.041, "c": 9.611, "beta": 116.98}, "sites": [["Ba", "4i", 0.0763, 0, 0.3646], ["Ba", "4i", 0.3288, 0, 0.9338], ["Bi", "4i", 0.3544, 0, 0.3337], ["P", "2a", 0, 0, 0]], "relaxed_in": "r²SCAN+rVV10", "starting_structure": "a calculated one from the Alexandria database"}, "values": {"mean_charges_e": {"Ba": 1.24, "Bi": -1.55, "P": -1.84}, "mean_basin_volumes_Å3": {"Ba": 31.7, "Bi": 55.9, "P": 41.8}}, "ground_state": {"method": "r²SCAN+rVV10", "program": "our DFT code", "energy_above_hull_meV_per_atom": 77, "magnetic_order": "antiferromagnetic"}, "run_times": {"this_property": ["Our DFT code, r²SCAN+rVV10 single point with Bader charges (14 atoms, 192 k-points, spin-polarised): 2.3 min on 16 vCPUs (AMD EPYC)."]}}